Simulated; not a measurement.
{"formula": "Ca2BiSbO6", "space_group": "R3", "property": "lattice thermal conductivity", "of": {"temperature_K": 600}, "method": {"name": "the phonons' Boltzmann equation with three-phonon, four-phonon and isotope scattering, and wave-like tunnelling between branches, on forces from r²SCAN", "program": "The DFT code, phono3py 4.13 and FourPhonon 1.3, with our own scripts for the force constants", "known_error": "In our test of r²SCAN near 300 K on 7 crystals with such strongly damped phonons, it was typically a factor of 1.4 from the measured value, and mostly too low."}, "notes": ["The crystal is taken as perfectly ordered, and any mixing of its elements on one kind of site, as in a solid solution, would usually lower the conductivity, and greatly if their masses differ widely.", "The conductivity is a mean over directions, for the perfect lattice as it is at 0 K, whether or not that survives to this temperature.", "The force constants were fitted to the forces in 142 randomly displaced supercells, with Born charges found by perturbation theory with r²SCAN.", "The strongest bonds set the cubic forces' share, which says little of a loosely held atom.", "The carriers' medians are weighted by the heat that each mode carries, and that of the free path needn't be the product of the other two. These medians follow whichever modes still carry the heat, so more scattering can raise them.", "Branches are counted from the lowest at each wavevector.", "The phonons' mesh has 1,089 wavevectors, and a listed mode's share of the heat is that of all its equivalent wavevectors together. The modes nearest Γ also stand for the longer waves that the mesh misses, so their shares, and those of the lowest frequencies, depend on the mesh.", "Tunnelling between branches is in the conductivity, and is left out of the shares of the heat and of the medians.", "An element's sites are numbered in the order in which the structure lists them.", "Wavevectors q are in the reciprocal axes of the conventional cell.", "The vibrations are calculated without spin–orbit coupling, which can shift them with such heavy atoms.", "The remaining notes are on the crystal's structure and ground state.", "With spin–orbit coupling a gap in r²SCAN is usually too narrow, so it needn't be nearer the real one than the gap without."], "caution": "Some of these results are doubtful; see the notes after them.", "structure": {"cell": {"a": 5.733, "c": 14.983}, "sites": [["Ca", "3a", 0, 0, 0], ["Ca", "3a", 0, 0, 0.4904], ["Bi", "3a", 0, 0, 0.2196], ["Sb", "3a", 0, 0, 0.7064], ["O", "9b", 0.0155, 0.3912, 0.4386], ["O", "9b", 0.0721, 0.6899, 0.2853]], "relaxed_in": "r²SCAN", "starting_structure": "a calculated one from the Alexandria database"}, "values": {"conductivity_W_per_m_K": 2.0, "conductivity_by_axis_W_per_m_K": {"a": 2.1, "b": 2.1, "c": 1.8}, "isotopically_pure_conductivity_W_per_m_K": 2.0, "conductivity_in_100_nm_grains_W_per_m_K": 1.7, "conductivity_by_axis_within_one_100_nm_grain_W_per_m_K": {"a": 1.8, "b": 1.8, "c": 1.5}, "frequency_below_which_heat_is_carried_in_100_nm_grains_cm-1": {"50%": 57, "90%": 286}, "percent_of_heat_by_the_lowest_three_branches_in_100_nm_grains": 75, "lattice_thermal_diffusivity_mm2_per_s": 0.73, "isochoric_heat_capacity_MJ_per_m3_K": 2.75, "heat_carriers": {"median_free_path_nm": 18, "median_speed_km_per_s": 2.7, "median_lifetime_ps": 5.2, "percent_of_heat_capacity_that_carries_half_the_heat": 0.43}, "frequency_below_which_heat_is_carried_cm-1": {"50%": 52, "90%": 212}, "percent_of_heat_by_frequency_cm-1": {"0 to 50": 49, "50 to 100": 32, "100 to 150": 5, "150 to 200": 3, "200 to 250": 2, "250 to 300": 1, "300 to 350": 1, "350 to 400": 1, "400 to 450": 2, "over 450": 4}, "percent_of_heat_by_branch": {"1": 24, "2": 28, "3": 28, "4": 2, "5": 2, "6": 2, "7 to 30": 14}, "modes_that_carry_the_most_heat": [{"branch": 3, "at": "q = (1/11, 0, 0)", "equivalent_wavevectors": 6, "frequency_cm-1": 37, "speed_km_per_s": 5.9, "lifetime_ps": 14, "percent_of_heat": 8.8}, {"branch": 1, "at": "q = (1/11, 0, 0)", "equivalent_wavevectors": 6, "frequency_cm-1": 17, "speed_km_per_s": 2.7, "lifetime_ps": 33, "percent_of_heat": 4.3}, {"branch": 2, "at": "q = (1/11, 0, 0)", "equivalent_wavevectors": 6, "frequency_cm-1": 21, "speed_km_per_s": 3.4, "lifetime_ps": 19, "percent_of_heat": 3.9}, {"branch": 2, "at": "q = (0, 1/11, 1/3)", "equivalent_wavevectors": 6, "frequency_cm-1": 30, "speed_km_per_s": 3.2, "lifetime_ps": 16, "percent_of_heat": 3.1}, {"branch": 3, "at": "q = (1/11, 0, 1/3)", "equivalent_wavevectors": 6, "frequency_cm-1": 54, "speed_km_per_s": 5.3, "lifetime_ps": 5.8, "percent_of_heat": 3.0}, {"branch": 1, "at": "q = (0, 1/11, 1/3)", "equivalent_wavevectors": 6, "frequency_cm-1": 26, "speed_km_per_s": 2.6, "lifetime_ps": 22, "percent_of_heat": 2.9}, {"branch": 3, "at": "q = (0, 0, 1/3)", "equivalent_wavevectors": 2, "frequency_cm-1": 38, "speed_km_per_s": 5.0, "lifetime_ps": 13, "percent_of_heat": 2.6}, {"branch": 3, "at": "q = (0, 1/11, 1/3)", "equivalent_wavevectors": 6, "frequency_cm-1": 53, "speed_km_per_s": 5.1, "lifetime_ps": 5.2, "percent_of_heat": 2.5}], "heat_capacity_weighted_anharmonic_linewidth_percent_of_frequency": 6.1, "cubic_forces_at_classical_thermal_displacements_percent_of_harmonic": 24, "four_phonon_percent_of_heat_carrying_phonons_scattering": 10, "tunnelling_percent_of_conductivity": 27}, "ground_state": {"method": "r²SCAN", "program": "dft", "energy_above_hull_meV_per_atom": 43, "magnetic_order": "none"}, "notes_on_the_results": {"notes": ["The conductivity would be 9% higher without four-phonon scattering, and unchanged in the relaxation-time approximation.", "Our own correction for the longest sound waves, which phono3py's mesh samples poorly, gives 11% of the conductivity.", "The grains' walls are taken to scatter every phonon. The conductivity in grains includes 0.55 W/(m K) of tunnelling, which was calculated again with the walls' scattering added to the modes' widths. The values by axis within one grain include tunnelling.", "Tunnelling isn't calculated again for the mean values without four-phonon scattering and with one isotope of each element, but is held at 0.55 W/(m K).", "By the fitted force constants, the lowest optical mode at Γ is 121 cm⁻¹, moving the atoms mostly along c, with 48% of its kinetic energy on Bi, 21% on O (12% on O1), 17% on Sb and 14% on Ca (11% on Ca2); and the lowest mode of the waves that double the cell, at q = (1/2, 0, 1/2), is 62 cm⁻¹, moving the atoms mostly perpendicular to c, with 62% of its kinetic energy on Bi, 21% on O (13% on O2) and 14% on Ca. A mode can be low because its atoms are heavy, so these shares needn't show which atom is held most loosely.", "At 600 K its phonons are strongly damped. Heat then also shifts their frequencies, which is left out, and can change the value by a third or more.", "A separate calculation of its harmonic spectrum, by frozen waves, found no imaginary mode at its own wavevectors.", "The remaining notes are on the crystal's structure and ground state.", "Without spin–orbit coupling, a wide gap in r²SCAN of an oxide of Bi is typically within about 10% of the measured edge of absorption."]}, "run_times": {"this_property": ["Drawing of randomly displaced supercells: 2 s on 4 vCPUs (AMD EPYC).", "r²SCAN single point, 132 runs: from 8 s (30 atoms, 6 k-points) to 31 s (40 atoms, 12 k-points) on 4 vCPUs (AMD EPYC), summing to 38 min.", "r²SCAN single point, 14 runs (50 atoms): from 5 s to 11 s (both of those: 2×2×2 k-mesh) on 16 vCPUs (AMD EPYC), summing to 2.1 min.", "r²SCAN DFPT permittivity and Born charges with their ground state (10 atoms, 4×4×4 k-mesh, further k-points of its own for the field's response): 9 s on 16 vCPUs (AMD EPYC).", "phono3py and FourPhonon, phonon Boltzmann transport with three-phonon scattering and randomly sampled four-phonon processes, after a fit of force constants to given forces (10 atoms, 1,089 three-phonon q-points): 5.4 min on 16 vCPUs (AMD EPYC).", "Together these used 4.5 vCPU-hours."]}}